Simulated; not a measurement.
{"material": "A free film of monoclinic (P2₁/c) Hf0.5Zr0.5O2 with (-111) faces, 5 layers of cations thick, with its lattice free, bare", "series": ["A free film of monoclinic (P2₁/c) Hf0.5Zr0.5O2 with (-111) faces, 5 layers of cations thick, bare. What changes is the strain.", "A free film of a compound in the phase monoclinic (P2₁/c) with (-111) faces, 5 layers of cations thick, with its lattice free, bare. What changes is the compound.", "A free film of monoclinic (P2₁/c) Hf0.5Zr0.5O2 with (-111) faces, with its lattice free, bare. What changes is the thickness.", "A free film of Hf0.5Zr0.5O2 with faces that come from the fluorite cube's {111}, 5 layers of cations thick, with its lattice free, bare. What changes is the phase and its face."], "method": "Plane-wave PAW DFT in VASP 6.6.1, with static nuclei and a 600 eV cutoff, on a neutral periodic film of Zr10Hf10O40 with 14 Å of vacuum and a dipole correction. It was cut from the crystal's r²SCAN+rVV10 structure (indexed on a cell of 5.107, 5.209 and 5.268 Å at 90.0°, 99.2° and 90.0°), with a face of 6.726 × 7.295 Å at 63.6°. Hf and Zr fill alternate planes, which cross the film. Energies are on a 1×2 k-mesh that is shifted off Γ. Levels are on a 2×2 one with Γ, which can miss a band's edge, and so are HSE06's energies, as differences from r²SCAN+rVV10's. One-shot HSE06 is HSE06's energy and levels on r²SCAN+rVV10's orbitals, without self-consistency. There is no vibrational energy, substrate or electrode. It began as the film that was found at that lattice with the help of the learned potential PET-MAD, whose search is in its own record, and r²SCAN+rVV10 then relaxed its atoms and its face's cell, with steps from PET-MAD. Areas are those before that, and its bonds are compared with the crystal's with that strain undone. Every atom was free, with no symmetry. The other functionals' values are single points on that structure and on its crystal's. By our own marks, a film keeps its phase if at most a twentieth of its middle layers' bonds break, as few are new, and as vectors they lie within 0.42 Å of the crystal's on average. A bond that moves by over 1.2 Å counts as broken.", "known_errors": ["r²SCAN+rVV10's bare surface energies, as means over Wulff shapes, against 17 measured on oxides, nearly all by calorimetry on powders: 28% off on average (our mark is 25%), and 7 are too large in size; the changes between them are 79% off (mark 50%), and 37 of 49 go the right way. This missed our marks. The measurements disagree too: monoclinic ZrO2 has 3.45 J/m² by its heat of solution (Radha et al., 2009), and 1.93 by that of adsorbing water (Drazin and Castro, 2015).", "r²SCAN+rVV10's shifts of the outer atoms, against 18 from diffraction on TiO2, Al2O3, MgO and ZnO: 64% off on average (our mark is 40%), and 12 are too large in size; 16 of 18 have the right sign. This missed our marks.", "The crystals' ionisation energies in HSE06, one-shot or self-consistent, against 9 from photoemission on oxides and GaN: 7% off on average (our mark is 10%), and 3 are too large in size; the changes between them are 71% off (mark 50%), and 24 of 27 go the right way. This missed our marks.", "A search with twice the effort, from another seed, found a lower form, by over 0.02 J/m², in 0 of 40 bare films that keep their phase. The largest gain was 0.00 J/m², or 0% of their mean surface energy.", "The records give the forms so found, but a film with no such start may have missed as much.", "In PBEsol, Quantum ESPRESSO's energies for each area differ from VASP's by 1.1% on average, in 82 of our bare films.", "On average over the 306 of our bare Hf0.5Zr0.5O2 films that had both, one-shot HSE06 differs from self-consistent HSE06 by 0.2% in the energy for each area, +0.05 eV (+0.6%) in the ionisation energy and +0.13 eV (+2.4%) in the gap."], "thickness_at_the_crystal's_density_nm": 1.57, "r²SCAN+rVV10_phase": "Of the 50 bonds that its middle has as cut, it has broken 0, and it has made 0 new. As vectors they lie 0.02 Å from the crystal's. The coordination there is 6.8. So it keeps its phase.", "energies": {"about": "The film's energy over that of its crystal, for the area of its two faces, so it's their mean.", "surface_energy_J_per_m2": {"r²SCAN+rVV10": 1.399, "r²SCAN": 1.181, "PBEsol": 1.087, "LDA": 1.258, "one-shot HSE06": 1.055, "spread_as_percent_of_the_main_value": 25}, "the_compound's_usual_phase": "monoclinic (P2₁/c)", "the_film's_energy_over_that_phase's_crystal_meV_per_cation": {"r²SCAN+rVV10": 383.8, "r²SCAN": 324.0, "PBEsol": 298.2, "LDA": 345.2, "one-shot HSE06": 289.6}}, "r²SCAN+rVV10_stress": {"principal_strains_percent": [-0.35, -1.44], "energy_gained_by_freeing_the_lattice_meV_per_cation": 8.3}, "levels_eV": {"the_top's_vacuum_over_the_bottom's": {"r²SCAN+rVV10": -0.02, "r²SCAN": -0.02, "PBEsol": -0.02, "LDA": -0.02}, "about_the_edges": "Against the vacuum beside each face. The film's own edges are its last filled and first empty levels, wherever in the film they lie. The crystal's edges are those of the bulk, placed by the mean potential at the middle layers' cations, so they leave out surface states and confinement.", "the_film's_own_edges": {"r²SCAN+rVV10": {"top": {"ionisation_energy": 6.88, "electron_affinity": 2.92}, "bottom": {"ionisation_energy": 6.9, "electron_affinity": 2.94}, "gap": 3.96}, "one-shot HSE06": {"top": {"ionisation_energy": 7.63, "electron_affinity": 2.47}, "bottom": {"ionisation_energy": 7.66, "electron_affinity": 2.49}, "gap": 5.16}}, "the_crystal's_edges": {"r²SCAN+rVV10": {"top": {"ionisation_energy": 7.2, "electron_affinity": 2.93}, "bottom": {"ionisation_energy": 7.22, "electron_affinity": 2.95}, "gap": 4.27}, "one-shot HSE06": {"top": {"ionisation_energy": 7.93, "electron_affinity": 2.48}, "bottom": {"ionisation_energy": 7.95, "electron_affinity": 2.51}, "gap": 5.44}}}, "r²SCAN+rVV10_structure": {"about": "Coordinations are Hoppe's effective ones, with their weighted bond lengths. An anion's charge is Bader's, with its hydrogens'. A face's anions are those down to 1.2 Å under its outer layer of cations.", "space_group_within_0.05_A": "P1", "its_cut_leaves_two_like_faces": true, "the_crystal": {"coordination": 6.7, "bond_A": 2.134, "bader_charge_e": 2.67, "anions": ["4 O on 3 cations at 2.09 Å, -1.31 e", "4 O on 4 cations at 2.20 Å, -1.36 e"]}, "layers_of_cations_from_the_top": {"coordination": [5.9, 6.8, 6.8, 6.8, 5.9], "bond_A": [2.108, 2.129, 2.128, 2.128, 2.108], "bader_charge_e": [2.63, 2.66, 2.66, 2.66, 2.63]}, "spacings_between_them_A": [3.183, 3.172, 3.17, 3.176], "their_changes_from_the_crystal's_percent": [1.2, 0.8, 0.7, 0.9], "each_face's_anions_and_any_foreign_ones_inside": {"top": ["1 O on 2 cations at 1.97 Å, -1.20 e", "4 O on 3 cations at 2.13 Å, -1.33 e", "2 O on 4 cations at 2.18 Å, -1.36 e"], "bottom": ["1 O on 2 cations at 1.97 Å, -1.21 e", "4 O on 3 cations at 2.13 Å, -1.33 e", "2 O on 4 cations at 2.18 Å, -1.36 e"]}, "cell_A": [[6.632, 0.012, 0.0], [3.205, 6.518, 0.0], [0.0, 0.0, 29.2]], "fractional_positions": {"O": "0.7753 0.2171 0.7598; 0.1548 0.3509 0.7457; 0.6800 0.8684 0.7416; 0.3902 0.5310 0.7292; 0.1185 0.8934 0.7188; 0.7950 0.5402 0.6930; 0.3491 0.0655 0.6855; 0.6953 0.1977 0.6734; 0.0961 0.5995 0.6524; 0.4528 0.7163 0.6395; 0.0022 0.2455 0.6309; 0.6956 0.8898 0.6167; 0.4129 0.2667 0.5984; 0.0979 0.9134 0.5859; 0.6552 0.4418 0.5783; 0.0103 0.5640 0.5655; 0.4046 0.9533 0.5427; 0.7582 0.0860 0.5304; 0.3120 0.6133 0.5221; 0.0020 0.2588 0.5087; 0.7217 0.6309 0.4900; 0.4033 0.2815 0.4774; 0.9633 0.8062 0.4699; 0.3126 0.9350 0.4564; 0.7094 0.3211 0.4340; 0.0664 0.4502 0.4220; 0.6178 0.9805 0.4135; 0.3114 0.6230 0.4007; 0.0279 0.9989 0.3815; 0.7133 0.6481 0.3687; 0.2691 0.1749 0.3608; 0.6204 0.2912 0.3473; 0.0264 0.6828 0.3261; 0.3721 0.8242 0.3143; 0.9227 0.3517 0.3069; 0.6092 0.9924 0.2834; 0.3375 0.3508 0.2679; 0.0304 0.0258 0.2586; 0.5692 0.5369 0.2550; 0.9416 0.6683 0.2402", "Hf": "0.5152 0.2067 0.7288; 0.4710 0.7603 0.7097; 0.8148 0.5762 0.6205; 0.7702 0.1306 0.6052; 0.1188 0.9473 0.5116; 0.0761 0.4990 0.4969; 0.4239 0.3128 0.4038; 0.3861 0.8609 0.3875; 0.7362 0.6782 0.2906; 0.6891 0.2383 0.2802", "Zr": "0.0319 0.6507 0.7205; 0.9796 0.2109 0.7107; 0.3325 0.0321 0.6120; 0.2948 0.5792 0.5959; 0.6432 0.3939 0.5027; 0.5997 0.9452 0.4880; 0.9498 0.7615 0.3941; 0.9055 0.3152 0.3796; 0.2488 0.1294 0.2894; 0.2010 0.6800 0.2697"}}, "run_times": ["a crystal's r²SCAN+rVV10 relaxation in VASP, with steps from PET-MAD (12 atoms): 255 s on 16 vCPUs (AMD EPYC).", "a search of the faces with the learned potential PET-MAD, 2 runs (60 atoms): 226 to 388 s each on 16 vCPUs (Intel Xeon).", "a film's r²SCAN+rVV10 relaxation in VASP, with steps from PET-MAD, 2 runs (60 atoms): 659 to 1,076 s each on 16 vCPUs (AMD EPYC, Intel Xeon).", "relaxations with the learned potential PET-MAD (60 atoms): 37 s on 8 vCPUs (Intel Xeon).", "a film's single points in VASP, in r²SCAN+rVV10, r²SCAN, PBEsol and the LDA, with Bader's charges by critic2 (60 atoms): 1,040 s on 16 vCPUs (AMD EPYC).", "a film's one-shot HSE06 single point in VASP, after one in r²SCAN+rVV10 (60 atoms): 1,065 s on 16 vCPUs (AMD EPYC).", "a crystal's single points in VASP, in r²SCAN+rVV10, r²SCAN, PBEsol and the LDA, with Bader's charges by critic2 (12 atoms): 233 s on 8 vCPUs (AMD EPYC).", "a crystal's one-shot HSE06 single point in VASP, after one in r²SCAN+rVV10, 2 runs (12 atoms): 210 to 269 s each on 8 vCPUs (AMD EPYC).", "a crystal's single points in VASP, in r²SCAN+rVV10, r²SCAN, PBEsol and the LDA, with Bader's charges by critic2 (12 atoms): 322 s on 16 vCPUs (AMD EPYC)."]}